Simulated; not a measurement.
{"formula": "Cu3AsS4", "space_group": "Pmn2_1", "property": "relaxed structure and formation energy", "method": {"name": "r²SCAN", "program": "dft", "known_error": "On compounds other than oxides and halides in our tests, it missed measured formation enthalpies by 0.06 eV per atom and volumes by 1.6% on average. Its competing phases and elements may have used one too. Put on one zero, their energies agreed within 0.13 meV per atom in nine of ten, but about one magnetic run in fifty ended in another state."}, "notes": ["A learned potential took the relaxation's first steps, and DFT finished it. No distortion of lower symmetry was looked for, except any that an order of spins or orbitals brings, so the crystal may be unstable against one.", "The hull is built from a list of measured and predicted phases of these elements, in the same method. Most of those were relaxed by a learned potential and then loosely by DFT, which in a few left the potential's cell as it was.", "In our tests the cohesive energies of 22 transition metals missed by 0.4 eV per atom on average, and a compound carries its elements' errors in proportion.", "A label such as Cu1 counts that element's sites, in the structure's order.", "The formation energy is relative to fcc Cu, black As (not its usual form) and orthorhombic S₈.", "r²SCAN puts Cu's and Ag's filled d levels too high, so such a compound's gap is typically 0.6 to 1.1 eV too narrow, and can close."], "caution": "Some of these results are doubtful; see the notes after them.", "structure": {"cell": {"a": 7.373, "b": 6.407, "c": 6.127}, "sites": [["Cu", "2a", 0, 0.1595, 0], ["Cu", "4b", 0.2494, 0.3285, 0.5047], ["As", "2a", 0, 0.83, 0.498], ["S", "2a", 0, 0.1575, 0.3719], ["S", "2a", 0, 0.8268, 0.8646], ["S", "4b", 0.2489, 0.6626, 0.3747]], "relaxed_in": "r²SCAN", "before_relaxation": {"source": "a measured one from the Crystallography Open Database", "space_group": "Pmn2_1", "cell": {"a": 7.399, "b": 6.428, "c": 6.145}, "sites": [["Cu", "2a", 0, 0.1533, 0], ["Cu", "4b", 0.2477, 0.3255, 0.5081], ["As", "2a", 0, 0.8274, 0.4998], ["S", "2a", 0, 0.1483, 0.3747], ["S", "2a", 0, 0.8223, 0.8573], ["S", "4b", 0.2436, 0.6648, 0.3795]]}}, "values": {"formation_energy_eV_per_atom": -0.283, "energy_above_hull_meV_per_atom": 24, "cohesive_energy_eV_per_atom": 3.58, "band_gap_eV": 0.16, "gap_is_direct": true, "least_direct_gap_eV": 0.16, "density_g_per_cm3": 4.52, "volume_Å3_per_atom": 18.09, "magnetic_order": "none", "dimensions_of_bonding": 3, "is_polar": true, "nearest_neighbours_Å": {"As–S": 2.24, "Cu–S": 2.27}, "neighbours": {"Cu1": "4 S (1 at 2.28, 1 at 2.29 and 2 at 2.31 Å) [CuS₄ tetrahedron]", "Cu2": "4 S (2 at 2.27, 1 at 2.28 and 1 at 2.29 Å) [CuS₄ tetrahedron, angles 106 to 113°]", "As": "4 S (1 at 2.24, 1 at 2.25 and 2 at 2.26 Å) [AsS₄ tetrahedron]", "S1": "1 As at 2.24 Å and 3 Cu (1 at 2.28 and 2 at 2.29 Å)", "S2": "1 As at 2.25 Å and 3 Cu (2 at 2.27 and 1 at 2.29 Å)", "S3": "1 As at 2.26 Å and 3 Cu (1 at 2.27, 1 at 2.28 and 1 at 2.31 Å)"}, "shortest_distances_of_other_pairs_Å": {"Cu–Cu": 3.63}, "lowest_mixture_of_other_formulas": [{"formula": "Cu9As4S12", "space_group": "R3", "share_of_atoms": 0.781, "formation_energy_eV_per_atom": -0.323, "structure_is_by_analogy": true}, {"formula": "CuS", "space_group": "R-3m", "share_of_atoms": 0.188, "formation_energy_eV_per_atom": -0.293, "structure_is_from": "our own calculations"}, {"formula": "S", "share_of_atoms": 0.031}], "energy_above_that_mixture_meV_per_atom": 24}, "measured": ["Measured at an unlisted temperature: a = 7.399 Å, b = 6.428 Å and c = 6.145 Å (Zeitschrift für Kristallographie 219, 20, 2004; COD 9014599). The relaxed volume is 1.0% smaller. In the measured cell, the relaxed fractional coordinates put every atom within 0.07 Å of its measured place.", "The measured melting point is 967 K, by differential thermal analysis (Müller and Blachnik, Thermochimica Acta, 2002).", "The measured heat capacity is 23.8 J/(K·mol of atoms), at 298.15 K, by quasi-adiabatic calorimetry (Seal et al., Journal of Chemical Thermodynamics, 1996).", "The measured standard entropy is 32.2 J/(K·mol of atoms), at 298.15 K, by quasi-adiabatic calorimetry (Seal et al., Journal of Chemical Thermodynamics, 1996).", "Measured: band gap 1.24 eV.", "Measured: density 4.5 g/cm³ (enargite).", "Measured: density 4.37 g/cm³ (orthorhombic, experimental).", "Measured: density 4.5 g/cm³ (enargite, specific gravity).", "Measured: formation enthalpy -179 kJ/mol, or -0.2319 eV/atom (enargite, 298.15 K).", "Measured: formation enthalpy -172.2 kJ/mol (powder, 298 K, EMF).", "Measured: smallest direct gap 1.44 eV (optical and photocurrent spectra).", "Measured: volume 18.27 Å³/atom (diffraction).", "Measured: volume 18.37 Å³/atom (diffraction)."], "notes_on_the_results": {"notes": ["With a gap as narrow as this crystal's, r²SCAN can put the wrong valley lowest, as it does in Ge.", "Through its 4 S, each Cu shares corners with 8 Cu (Cu–S–Cu 106 to 112°) and 4 As. Through its 4 S, As shares corners with 12 Cu.", "The CuS in the mixture lies 8 meV per atom below a measured form, which is in space group P6_3/mmc (COD 9009723).", "Another structure of this formula, one built by analogy with a form of Cu₃SbS₄, in space group I-42m, lies 2 meV per atom below the crystal, which counts as a tie, and has nearly the same volume.", "The relaxed crystal is itself among the listed phases, one from the Materials Project, and the Materials Project or the COD lists a sample in its space group.", "No moments survive from a start with parallel spins.", "The band gap is direct, at Γ."]}, "run_times": {"relaxation_and_ground_state": ["The learned potential PET-MAD, first guess at the structure, which DFT may not use (16 atoms): 10 s on 4 vCPUs (AMD EPYC).", "r²SCAN single point, 5 runs (16 atoms): from 17 s (48 k-points, light settings) to 48 s (192 k-points) on 4 vCPUs (AMD EPYC), summing to 2.6 min.", "r²SCAN relaxation (16 atoms, 72 k-points, 5 steps): 14 s on 16 vCPUs (AMD EPYC).", "r²SCAN single point with band energies (16 atoms, 96 k-points, bands at 95 k-points): 19 s on 16 vCPUs (AMD EPYC).", "r²SCAN single point with band energies (16 atoms, 96 k-points, bands at 4 k-points): 24 s on 4 vCPUs (AMD EPYC).", "Together these used 22 vCPU-minutes."]}}